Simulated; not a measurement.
{"formula": "BaMgCoF6", "space_group": "C2/c", "property": "electronic permittivity and Born charges", "method": {"name": "HSE06 perturbation theory, with the ions held, on the structure from r²SCAN+U (U = 2.3 eV on Co), in its magnetic order", "program": "dft", "known_error": "In our tests of HSE06 on 15 magnetic insulators, beside four in which it gave no value or didn't finish, the electronic permittivity was typically 6% from the measured one, and no crystal's mean error was much over 10%, except in two compounds of Eu, whose values were 20 and 51% too high."}, "notes": ["The indices and the reflectance, at normal incidence, hold well below the gap and above the vibrations, and the polarisability is by Clausius and Mossotti's relation. A single permittivity is a mean over directions, and the single index and the reflectance follow from the mean electronic permittivity. The principal indices are listed lowest first, and the birefringence is their spread.", "Tensors have x along a and y in the plane of a and b, and a Born tensor is that of the atom at its site's listed position, with a row for each direction of the field. An element's sites are numbered in the structure's order.", "The structure's stability wasn't tested in HSE06.", "The remaining notes are on the crystal's structure and ground state.", "The crystal's structure is within 0.1 Å of space group P-31c.", "In our tests on five chlorides and bromides, the gap in r²SCAN with a U was up to 1.5 eV too narrow. We have tested no fluoride, whose gap may be several eV too narrow.", "r²SCAN+U can choose the wrong magnetic order, or give one to a crystal that really has none.", "With a U, an order of the d orbitals can distort a crystal far more than it really does."], "caution": "The crystal's structure or ground state is in some doubt; see the notes after the results.", "structure": {"cell": {"a": 5.33, "b": 9.277, "c": 11.127, "beta": 90.07}, "sites": [["Ba", "4a", 0, 0, 0], ["Mg", "4e", 0, 0.3344, 0.25], ["Co", "4e", 0, 0.667, 0.25], ["F", "8f", 0.1167, 0.4964, 0.3524], ["F", "8f", 0.1815, 0.1906, 0.3508], ["F", "8f", 0.1936, 0.1864, 0.8503]], "relaxed_in": "r²SCAN+U (U = 2.3 eV on Co)", "starting_structure": "a calculated one from the Alexandria database"}, "values": {"electronic_permittivity": 2.07, "refractive_index": 1.44, "principal_refractive_indices": [1.438, 1.438, 1.439], "birefringence": 0.001, "reflectance_below_the_gap": 0.032, "electronic_polarisability_Å3_per_formula_unit": 8.63, "electronic_permittivity_tensor": [[2.07, 0, 0], [0, 2.07, 0], [0, 0, 2.07]], "born_charges_e": [{"site": "Ba", "mean": 2.6, "tensor": [[2.48, -0.05, -0.01], [0.05, 2.47, 0], [-0.01, 0, 2.85]]}, {"site": "Mg", "mean": 2.0, "tensor": [[2.09, 0, 0], [0, 2.1, 0], [0, 0, 1.8]]}, {"site": "Co", "mean": 2.11, "tensor": [[2.24, 0, 0.04], [0, 2.15, 0], [0.02, 0, 1.95]]}, {"site": "F1", "mean": -1.12, "tensor": [[-1.11, 0.08, -0.37], [0.06, -1.15, 0.11], [-0.35, 0.11, -1.09]]}, {"site": "F2", "mean": -1.12, "tensor": [[-1.21, 0, 0.27], [-0.01, -1.03, 0.25], [0.26, 0.25, -1.11]]}, {"site": "F3", "mean": -1.12, "tensor": [[-1.09, 0.05, 0.09], [0.06, -1.18, 0.37], [0.08, 0.37, -1.09]]}]}, "ground_state": {"method": "r²SCAN+U", "program": "dft", "energy_above_hull_meV_per_atom": 30, "magnetic_order": "ferromagnetic", "kind_of_order_is_decided_in_this_method": false}, "notes_on_the_results": {"notes": ["The remaining notes are on the crystal's structure and ground state.", "The crystal's relaxation began in space group P-31c with 18 atoms in the primitive cell, and didn't keep that symmetry.", "The magnetic order is undecided, since the lowest states are too close to rank with confidence."]}, "run_times": {"this_property": ["HSE06 single point (18 atoms, 12 k-points, spin-polarised): 2.6 min on 16 vCPUs (AMD EPYC).", "HSE06 DFPT permittivity and Born charges with their ground state (18 atoms, 12 k-points, further k-points of its own for the field's response, spin-polarised): 5.7 min on 16 vCPUs (AMD EPYC).", "Together these used 2.2 vCPU-hours."]}}